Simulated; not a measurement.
{"formula": "La2MgPd3Al4", "space_group": "P-4m2", "property": "orbital make-up of the electronic states", "method": {"name": "r²SCAN, with Löwdin's projections of the states", "program": "our DFT code", "known_error": "In our tests on 61 crystals, our DFT code and VASP agreed within 0.05 eV on a centre and 1 point on a share nine times in ten, but another choice of orbitals often changes a share by 10 to 60% of itself, and typically moves a centre by 0.1 eV, or by 0.3 for an early metal's d and 0.7 for a metal's p."}, "notes": ["Our DFT code projects the states on free atoms' orbitals, made orthogonal by Löwdin's method, and our own script averages over energy, so counts and shares are approximate.", "A shell's centre is the mean energy of the middle 80% of its filled states, over all its element's atoms, and its marks are the means around their 10% and 90% points. Its count includes its share of the bonds, so a formally empty shell has one too.", "Energies are from the Fermi level, and states are counted down to −12 eV, or −17 for La 5d and Al 3p. A shell may have gaps between its marks, so its centre is a mean and needn't be a level. Weight in a distant band can pull a mark far out, and the centre too.", "Densities of states are of both spins, and are converged to about 5%, except beside narrow peaks and in dips. Those at the Fermi level are averaged over about 0.1 eV, so beside a steep edge they take in its tail.", "The rest of the states lies in shells that aren't named, such as most elements' outer s, or in no orbital, as between the atoms. Most metals' empty p shells aren't projected on, so their neighbours' counts and shares take in part of that weight.", "The d shell of La is wide enough to take in part of the neighbours' states, so its weight in the filled states and at the Fermi level can be too high.", "The f shell of La is empty in the free atom, so its count is mixed in from other states, and its weight in the filled states and at the Fermi level depends much on the projection."], "values": {"filled_shells": {"La 5d": {"electrons_per_atom": 2.2, "centre_eV": -2.03, "lower_mark_eV": -5.6, "upper_mark_eV": -0.2}, "La 4f": {"electrons_per_atom": 0.1, "centre_eV": -1.59, "lower_mark_eV": -4.4, "upper_mark_eV": -0.1}, "Pd 4d": {"electrons_per_atom": 9.3, "centre_eV": -3.45, "lower_mark_eV": -4.6, "upper_mark_eV": -2.2}, "Al 3p": {"electrons_per_atom": 2.2, "centre_eV": -2.29, "lower_mark_eV": -5.6, "upper_mark_eV": -0.2}}, "states_at_the_fermi_level_per_eV_per_atom": 0.73, "mean_states_per_eV_per_atom_in_ranges_from_the_fermi_level": {"−1.5 to 0 eV": 0.58, "−0.3 to 0 eV": 0.83, "0 to 0.3 eV": 0.63, "0 to 1.5 eV": 0.45}, "shares_at_the_fermi_level_percent": {"Al 3p": 47, "La 5d": 31, "Pd 4d": 9, "La 4f": 3, "the rest": 10}, "states_at_the_fermi_level_per_eV_per_atom_of_its_element": {"La 5d": 1.13, "La 4f": 0.092, "Pd 4d": 0.23, "Al 3p": 0.86}}, "structure": {"cell": {"a": 4.331, "c": 10.987}, "sites": [["La", "2g", 0, 0.5, 0.2613], ["Mg", "1a", 0, 0, 0], ["Pd", "1b", 0.5, 0.5, 0], ["Pd", "2g", 0, 0.5, 0.6238], ["Al", "1c", 0.5, 0.5, 0.5], ["Al", "1d", 0, 0, 0.5], ["Al", "2g", 0, 0.5, 0.8531]], "relaxed_in": "r²SCAN", "starting_structure": "a calculated one from the Alexandria database"}, "ground_state": {"method": "r²SCAN", "program": "our DFT code", "energy_above_hull_meV_per_atom": 72, "magnetic_order": "none"}, "notes_on_the_results": {"notes": ["Within 1.5 eV of the Fermi level the density of states, per eV and atom and averaged over about 0.1 eV, is highest (0.86) at −0.15 eV. It stays above half of that from −1.23 to +0.62 eV. Within 1.5 eV of the Fermi level it is lowest (0.30) at the upper end of that range."]}, "run_times": {"this_property": ["Our DFT code, r²SCAN single point with density of states (10 atoms, 256 k-points, 1,350-point k-mesh for the density of states): 37 s on 16 vCPUs (Intel Xeon)."]}}